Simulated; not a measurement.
{"formula": "MgCoSi2O6", "space_group": "C2/c", "property": "Bader charges", "method": {"name": "r²SCAN+U (U = 2.3 eV on Co), with Bader's analysis of the density", "program": "our DFT code", "known_error": "In our tests on over 100 crystals, our DFT code's and VASP's mean charges of an element differed by 0.01 e in the median, and by about 0.3 e at most, in perchlorates, where our DFT code's match a calculation with all the electrons."}, "notes": ["Sites are numbered by element in the order of the structure's list, and are given only where an element's atoms differ by 0.05 e or more.", "A Bader charge is not an oxidation state: in a salt it's usually smaller, and in an alloy it also counts how the atoms share the space.", "Our own script averages the atoms' charges, and gives any maximum of the density on a bond between two like atoms of a non-metal or metalloid to those atoms.", "The remaining notes are on the crystal's structure and ground state.", "In our tests on oxides, the gap in r²SCAN with a U missed measured ones by 0.5 eV on average, and was about as often too wide as too narrow.", "r²SCAN+U can choose the wrong magnetic order, or give one to a crystal that really has none."], "caution": "The crystal's structure or ground state is in some doubt; see the notes after the results.", "values": {"mean_charges_e": {"Mg": 1.78, "Co": 1.44, "Si": 3.31, "O": -1.64}, "charges_of_unlike_sites_e": {"O1": -1.6, "O2": -1.62, "O3": -1.71}, "mean_basin_volumes_Å3": {"Mg": 4.9, "Co": 8.9, "Si": 2.8, "O": 13.8}}, "structure": {"cell": {"a": 9.428, "b": 8.888, "c": 4.994, "beta": 102.04}, "sites": [["Mg", "4e", 0, 0.2693, 0.25], ["Co", "4e", 0, 0.9043, 0.25], ["Si", "8f", 0.2005, 0.4102, 0.7859], ["O", "8f", 0.1238, 0.0942, 0.1455], ["O", "8f", 0.1199, 0.2685, 0.6301], ["O", "8f", 0.1475, 0.4416, 1.0809]], "relaxed_in": "r²SCAN+U (U = 2.3 eV on Co)", "starting_structure": "a calculated one from the Materials Project"}, "ground_state": {"method": "r²SCAN+U", "program": "our DFT code", "energy_above_hull_meV_per_atom": 20, "magnetic_order": "antiferromagnetic"}, "notes_on_the_results": {"notes": ["The remaining notes are on the crystal's structure and ground state.", "The crystal's relaxation moved far from the starting structure.", "The crystal lies 20 meV per atom above another structure of this formula, one from the Materials Project in space group Pbca."]}, "run_times": {"this_property": ["Our DFT code, r²SCAN+U single point with Bader charges (40 atoms, 96 k-points, spin-polarised): 60 s on 16 vCPUs (AMD EPYC)."]}}